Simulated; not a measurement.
{"formula": "CaGa2Se4", "space_group": "I422", "property": "point defect", "of": {"defect": "Ca on Ga's site"}, "method": {"name": "r²SCAN+rVV10 supercell at one k-point, searched from several starting structures in PBEsol, corrected for its size, and set against HSE06's band edges", "program": "VASP 6.6.1, with our DFT code for the band edges and the permittivity, and pydefect 0.10.1 for the correction", "known_error": "This sort of defect wasn't checked systematically, but donors' levels deeper than 0.1 eV were 0.4 eV from measured ones on average, and anion vacancies' 0.6 eV, and localised holes were up to 0.8 eV too deep; formation energies were 0.5 eV off for Schottky and Frenkel pairs, nearly all in halides, and a like calculation of neutral oxygen vacancies was 0.8 eV off."}, "notes": ["Charges from +3 to −1 were calculated, in a supercell of 56 atoms whose images lie 12.3 Å apart. There, at one mean-value k-point, away from Γ, VASP relaxed 20 defect structures with PBEsol, and then, with r²SCAN+rVV10, the best at each charge that the defect held. A relaxation stops, often at its first step in the second functional, once it is predicted to gain under 4 meV more in the first or 8 meV in the second, and that gain is counted. One that runs out of steps may have up to 50 meV left. The size correction (after Kumagai and Oba) uses a static permittivity of 11.6 to 18.2 by axis.", "The remaining notes are on the crystal's structure and ground state.", "The gap in r²SCAN+rVV10 is typically 20 to 30% too narrow, by our tests."], "caution": "Some of these results are doubtful; see the notes after them.", "structure": {"cell": {"a": 7.487, "c": 6.196}, "sites": [["Ca", "2a", 0, 0, 0], ["Ga", "4c", 0, 0.5, 0], ["Se", "8j", 0.1749, 0.6749, 0.25]], "relaxed_in": "r²SCAN+rVV10", "starting_structure": "a calculated one from the Alexandria database"}, "values": {"host_band_gap_eV": 2.63, "stable_charges": null, "transition_levels": [{"charges": "+3/+1", "above_valence_band_eV": null, "below_conduction_band_eV": null}, {"charges": "+1/0", "above_valence_band_eV": null, "below_conduction_band_eV": null}, {"charges": "0/-1", "above_valence_band_eV": 1.25, "below_conduction_band_eV": 1.37, "kind": "hole localised at the defect"}], "formation_energy_with_fermi_level_at_valence_band_top_eV": {"+3": 0.95, "+1": null, "0": 1.61, "-1": 2.86}, "formation_energy_with_fermi_level_in_mid_gap_eV": 1.55, "growth_for_these_energies": {"favours_the_defect": "most", "chemical_potentials_from_elements_at_0_K_eV": {"Ca": -4.67, "Ga": -1.74}, "in_equilibrium_with": ["the phases into which the crystal would decompose, in its place", "elemental Se", "solid CaSe from the Materials Project", "solid Ga₂Se₃ from the Materials Project"]}, "opposite_growth": {"chemical_potentials_from_elements_at_0_K_eV": {"Ca": -3.91, "Ga": -0.59}, "in_equilibrium_with": ["the phases into which the crystal would decompose, in its place", "solid CaSe from the Materials Project", "solid GaSe from the Materials Project"], "adds_to_formation_energy_eV": 0.38}, "unpaired_electrons": {"+3": 0, "+1": null, "0": 1, "-1": 0}, "capture_of_a_carrier": {"charge_before": 0, "captures": "electron", "zero_phonon_line_eV": 1.37, "relaxation_energy_eV": 0.48, "mean_phonon_energy_meV": 19, "huang_rhys_factor": 25.8, "classical_barrier_to_nonradiative_capture_eV": 0.41, "emission_peak_if_radiative_eV": 0.89, "emission_width_at_300_K_eV": 0.38}}, "ground_state": {"method": "r²SCAN+rVV10", "program": "our DFT code", "energy_above_hull_meV_per_atom": 34, "magnetic_order": "none"}, "notes_on_the_results": {"notes": ["Aligned by the mean electrostatic potential, HSE06's valence-band top lies 0.27 eV below r²SCAN+rVV10's, and its conduction-band bottom 0.32 eV above r²SCAN+rVV10's, whose gap is 2.04 eV with the supercell's settings. Unless it is said below, a deep level stays put while those edges move, so its depth changes by that edge's shift.", "The level (+1/0) isn't settled, since if the localised hole comes out too deep, it comes out too near the valence band. At the level (0/−1) the hole is localised on a pair of Se that were 4.07 Å apart. Its energy is taken from the orbital that it empties, in the distorted cell with that orbital filled, since r²SCAN would spread it out, and moves with the valence-band top from r²SCAN to HSE06.", "At a charge of −1, it has 8 Se at 2.92 to 3.22 Å, where Ga had 4 Se at 2.41 Å (of which 2 Se are now 5.45 Å away), and lies 3.6 Å off the site. At a charge of +1, it has 8 Se at 2.92 to 3.41 Å, where Ga had 4 Se at 2.41 Å (of which 2 Se are now 5.38 to 5.60 Å away), and lies 3.8 Å off the site, and one Ga atom has moved 1.3 Å towards the defect's site, and two Se have formed a bond of 2.40 Å. At a charge of +3, it has 8 Se at 2.93 to 3.34 Å, where Ga had 4 Se at 2.41 Å (of which 2 Se are now 5.20 to 5.23 Å away), and lies 3.8 Å off the site, and one Ga atom has moved 1.0 Å towards the defect's site, and two Se have formed a bond of 2.40 Å. At a charge of 0 the defect has the localised hole. It is shared by two Se, which close from 4.07 to 3.49 Å and hold 38% of its orbital each.", "These energies put the crystal 25 meV per atom above its competing phases of other formulas, which is within the functional's error, so it is taken as level with them, which narrows the chemical potentials' range or fixes them.", "At a charge of 0 the defect can capture an electron from the conduction-band bottom, which frees 1.37 eV. The atoms then move, by 4.6 amu^½ Å in mass-weighted distance, and give 0.48 eV to phonons, so the emission peaks at 0.89 eV. Of that relaxation, 0.16 eV is the correction for the cell's size, mostly for the ions' polarisation beyond it. The motion and its forces are only those within the cell. By the forces that set off that motion, the phonons' mean energy is 19 meV, and so the Huang–Rhys factor is 26. That makes the band 0.22 eV wide at half its height in the cold, and 0.38 eV at 300 K. The two states' parabolas cross 0.41 eV up, which is the classical barrier to capture without light. Any error in HSE06's gap passes into these energies. Stiff modes rule the phonons' mean energy, so the Huang–Rhys factor is a lower bound. In our tests in GaN, this method's emission peaks were 0.15 to 0.9 eV too low.", "These further numbers aren't settled. A state at a charge of +2 isn't counted, since this method can't put a further, loosely held hole on the same footing as the trapped first one. With the Fermi level at (+3/+1), the uncounted state at a charge of +2 lies 0.22 eV below the two that cross there. With the Fermi level at (+1/0), the uncounted state at a charge of +2 lies 0.20 eV below the two that cross there. That leaves the list of stable charges and the levels (+3/+1) and (+1/0) unsettled.", "The charge +2 came out stable among r²SCAN's own states, so the level that skips it may be false.", "The supercell's shape and volume were held, and the strain around this Ca reaches its images, so the formation energies may be too high or too low.", "At a charge of −1, +1 and +3 it has moved so far that it is really an interstitial beside a vacancy. This Ca has no valence electron left to give once the defect's charge is −1, so at +1 and +3 the further holes are on the host's atoms. Only the nearest neighbours are listed, so longer bonds may be left out. HSE06 often makes so wide a gap too narrow, by a few tenths of an eV or, in the widest, by over 2 eV, so levels may lie further from one edge or both than is given, and one just inside the true gap may be missed. The edges' error also passes into the formation energies of charged states, and of those with a shallow or localised carrier.", "With two or more holes, this defect may have a lower structure than the search found, since the atoms around it can then bond or move in more ways than were tried. So the values that this is likeliest to change aren't given, and the others are for the structures that were found.", "The remaining notes are on the crystal's structure and ground state.", "The crystal lies 34 meV per atom above another structure of this formula, a measured one (COD 1537523) in space group Fddd."]}, "run_times": {"this_property": ["Our DFT code, r²SCAN single point, 2 runs (7 atoms): 6 s (45 k-points) and 11 s (6×6×6 k-mesh) on 4 vCPUs (AMD EPYC).", "Our DFT code, r²SCAN single point with band energies, 4 runs (7 atoms): from 4 s (5×5×5 k-mesh, bands at 4 k-points) to 14 s (45 k-points, bands at 61 k-points) on 4 vCPUs (AMD EPYC), summing to 35 s.", "Our DFT code, HSE06 single point with band energies (7 atoms, 45 k-points, bands at 6 k-points): 69 s on 16 vCPUs (Intel Xeon).", "Our DFT code, r²SCAN DFPT Γ-point phonons, permittivity and Born charges with their ground state (7 atoms, 5×5×5 k-mesh, further k-points of its own for the field's response): 53 s on 16 vCPUs (Intel Xeon).", "pydefect, finite-size charge corrections, 27 runs: 2 to 4 s each on 4 vCPUs, summing to 61 s.", "Its runs, timed or not, include those on the perfect crystal, and any on an element, but not those behind its hull of competing phases."]}}